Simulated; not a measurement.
{"formula": "MgCdTe2", "space_group": "Pmn2_1", "property": "band gap under pressure", "method": {"name": "r²SCAN+rVV10, from cells of slightly less and more volume with the shape and atoms relaxed, at 0 K", "program": "dft", "known_error": "In our tests of r²SCAN on nine mostly stiff crystals without moments, the gap's dE/d ln V was on average 1.0 eV from the measured one and its dE/dP 7 meV per GPa, though a soft crystal's error per GPa can be many times that."}, "notes": ["The slopes leave out spin–orbit coupling, which can change them.", "The remaining notes are on the crystal's structure and ground state.", "The gap in r²SCAN+rVV10 is typically 20 to 30% too narrow, by our tests.", "With spin–orbit coupling a gap in r²SCAN+rVV10 is usually too narrow, so it needn't be nearer the real one than the gap without."], "structure": {"cell": {"a": 4.587, "b": 7.908, "c": 7.498}, "sites": [["Mg", "2a", 0, 0.0815, 0], ["Cd", "2a", 0, 0.4142, 0.4996], ["Te", "2a", 0, 0.0777, 0.372], ["Te", "2a", 0, 0.4134, 0.8768]], "relaxed_in": "r²SCAN+rVV10", "starting_structure": "a calculated one from the Alexandria database"}, "values": {"gap_slope_with_pressure_meV_per_GPa": 89.9, "gap_slope_with_log_volume_eV": -3.62, "least_direct_gap_slope_with_log_volume_eV": -3.62, "hydrostatic_bulk_modulus_GPa": 40.3}, "ground_state": {"method": "r²SCAN+rVV10", "program": "dft", "energy_above_hull_meV_per_atom": 3, "band_gap_eV": 2.01, "band_gap_with_spin_orbit_eV": 1.79, "magnetic_order": "none"}, "notes_on_the_results": {"notes": ["With 2% less and more volume (steps of 0.02 in ln V), and the shape and atoms relaxed, the pressure changes by +0.84 and −0.77 GPa, which is a bulk modulus of 40.3 GPa. Each 1% of volume changes a by 0.34%, b by 0.35% and c by 0.31%.", "The r²SCAN+rVV10 gap changes by +72 meV when squeezed and by −73 meV when stretched, so dE/d ln V is −3.62 eV and dE/dP is 89.9 meV per GPa.", "The gap stays direct, so the least direct gap has nearly the same slope."]}, "run_times": {"this_property": ["r²SCAN+rVV10 relaxation in a fixed cell, 6 runs (8 atoms, 144 k-points): from 7 s (1 step) to 26 s (4 steps) on 16 vCPUs, summing to 1.7 min.", "r²SCAN+rVV10 single point with band energies, 3 runs (8 atoms, 45 k-points, bands at 47 k-points): 12 s each on 4 vCPUs (AMD EPYC), summing to 36 s.", "Together these used 30 vCPU-minutes."]}}